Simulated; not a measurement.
{"formula": "YBO3", "space_group": "Pnma", "property": "refractive index and optical absorption", "method": {"name": "r²SCAN by independent particles, moved to HSE06's gap, without excitons, local fields, phonons or spin–orbit coupling", "program": "dft", "known_error": "In our tests on 54 crystals with direct gaps over 1.2 eV, it missed the refractive index measured below the gap by 3% on average, while Abbe numbers were about a quarter too high, and absorption near the edge was often only half the measured."}, "notes": ["The onsets share the error of HSE06's gap. In our tests on 19 crystals other than halides to which it gave over 6 eV, HSE06 missed the measured gap, mostly an edge of absorption, by 0.65 eV on average, and was usually too narrow.", "The remaining notes are on the crystal's structure and ground state.", "The gap in r²SCAN is typically 20 to 30% too narrow, by our tests."], "structure": {"cell": {"a": 6.447, "b": 8.387, "c": 4.44}, "sites": [["Y", "4a", 0, 0, 0], ["B", "4c", 0.1322, 0.25, 0.4711], ["O", "4c", 0.0322, 0.25, 0.1991], ["O", "8d", 0.1806, 0.1059, 0.6046]], "relaxed_in": "r²SCAN", "starting_structure": "a calculated one from the Materials Project"}, "values": {"refractive_index_at_long_wavelengths": 1.74, "electronic_permittivity": 3.03, "refractive_index_at_589_nm": 1.76, "refractive_index_at_589_nm_by_polarisation": {"along a": 1.74, "along b": 1.79, "along c": 1.75}, "birefringence_at_long_wavelengths": 0.047, "birefringence_at_589_nm": 0.049, "abbe_number": 60, "onset_of_direct_absorption_at_1_per_μm_eV": 7.27, "onset_above_band_gap_eV": 0.6, "onset_of_direct_absorption_at_10_per_μm_eV": 7.65, "direct_absorption_at_589_nm_per_μm": 0, "efficiency_of_an_ideal_solar_cell_0.5_μm_thick_by_direct_absorption_percent": 0.0}, "ground_state": {"method": "r²SCAN", "program": "dft", "energy_above_hull_meV_per_atom": 44, "magnetic_order": "none"}, "notes_on_the_results": {"notes": ["Every transition is moved up by 1.15 eV, which makes the least direct gap 6.67 eV, as in HSE06. That is also its band gap.", "The transition across r²SCAN's least direct gap, at Γ, is forbidden or nearly so: its Kane energy 2|p|²/m is under 0.01 eV. The first transition at that point whose mean Kane energy is 1 eV or more lies 0.93 eV higher.", "Direct absorption that is under 1 per μm, but can still matter in a thick piece, begins at the least direct gap of 6.67 eV.", "Some polarisation reaches 1 per μm at 7.22 eV, and at 7.45 eV all of them do, a spread of 0.23 eV. By axis, it is first reached at 7.45 eV along a, 7.28 eV along b and 7.22 eV along c.", "Up to 14 eV, the mean ε₂, smoothed by 0.1 eV, has peaks of 3.7 at 8.9 eV, 3.5 at 11.0 eV and 4.0 at 12.1 eV.", "The remaining notes are on the crystal's structure and ground state.", "The crystal lies 44 meV per atom above another structure of this formula, one from the Materials Project in space group Cmcm."]}, "run_times": {"this_property": ["HSE06 single point with band energies (20 atoms, 45 k-points, bands at 7 k-points): 22 s on 16 vCPUs (AMD EPYC).", "r²SCAN single point with independent-particle optics (20 atoms, 80 k-points, 40-point k-mesh for the optics, 143 bands, k·p interpolation between the k-points): 50 s on 4 vCPUs (AMD EPYC).", "r²SCAN single point with independent-particle optics (20 atoms, 80 k-points, 1 k-point for the optics, 59 empty bands): 13 s on 4 vCPUs (AMD EPYC).", "Together these used 10 vCPU-minutes."]}}